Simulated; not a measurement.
{"formula": "AgMn3Cr8S16", "space_group": "R3m", "property": "surface energy and work function", "of": {"face": "(1 0 -1 1)", "terminations": ["S, with S at 0.20 Å, Mn at 0.42 Å, 2 Cr (out of 3 Cr) at 0.80 Å and Ag at 1.18 Å beneath it as cut", "Cr (out of 3 Cr), with 2 S at 0.88 Å beneath it as cut"]}, "method": {"name": "r²SCAN on a slab", "program": "dft", "known_error": "In our r²SCAN tests on four faces of Fe and Ni, work functions were 0.25 to 1.0 eV too low, and Fe's mean surface energy matched measurement; other magnets' are untested."}, "notes": ["The slab was started in the crystal's magnetic order, and no other was tried at the face.", "The surface stress is rough: in our test on one face of a metal, it went from 0.8 to 1.9 N/m with the mesh and the thickness.", "The moments are sizes, for each element's outermost atoms, however deep those lie. Each is within a sphere whose radius is about 0.4 of its atom's shortest bond, so a change in that bond at the face changes the value by that alone.", "The cut isn't flat, but goes round some atoms.", "The cut breaks 8.2 Cr–S (2.43 to 2.45 Å), 2.4 Ag–S (2.45 Å) and 2.4 Mn–S (2.38 Å) bonds per nm², for the two new faces together.", "The slab's two sides differ, so its energy and stress are their means, and any pair of numbers is in the order of the terminations.", "The slab is bare and stoichiometric. A learned potential (PET-OMat) chose its cut and starting positions, from which r²SCAN relaxed it, with its middle held. A reconstruction may have been missed, and no other thickness was tried.", "The remaining notes are on the crystal's structure and ground state.", "Without a U, r²SCAN can turn an insulating sulfide or selenide with moments into a metal, as r²SCAN did GaV₄S₈ in our tests, though most such metals had no gap in HSE06 either.", "r²SCAN can give a metal moments that are too large, or that the real one lacks, and can choose the wrong order."], "caution": "The crystal's structure or ground state is in some doubt; see the notes after the results.", "structure": {"cell": {"a": 7.162, "c": 35.079}, "sites": [["Ag", "3a", 0, 0, 0.0001], ["Mn", "3a", 0, 0, 0.1252], ["Mn", "3a", 0, 0, 0.5006], ["Mn", "3a", 0, 0, 0.6257], ["Cr", "3a", 0, 0, 0.3141], ["Cr", "3a", 0, 0, 0.8126], ["Cr", "9b", 0.1651, 0.8349, 0.3961], ["Cr", "9b", 0.1661, 0.8339, 0.8961], ["S", "3a", 0, 0, 0.1931], ["S", "3a", 0, 0, 0.4332], ["S", "3a", 0, 0, 0.6935], ["S", "3a", 0, 0, 0.9302], ["S", "9b", 0.1522, 0.8478, 0.2695], ["S", "9b", 0.1524, 0.8476, 0.7695], ["S", "9b", 0.181, 0.819, 0.5227], ["S", "9b", 0.1853, 0.8147, 0.0241]], "relaxed_in": "r²SCAN", "starting_structure": "a guess, made by putting other elements into another crystal's structure, and relaxing or resizing it with learned potentials", "slab": {"atoms": 56, "thickness_A": 12.2, "surface_cell": {"a": 7.16, "b": 12.4, "gamma": 106.8}}}, "values": {"mean_surface_energy_J_per_m2": 0.87, "work_function_eV": [5.44, 4.55], "mean_tensile_surface_stress_averaged_over_directions_N_per_m": 0.2, "outer_atoms_move_out_from_slab_middle_A": [{"S": 0.1}, {"Cr": -0.34}], "moment_within_spheres_of_topmost_atoms_μB": [{"Mn": 3.92, "Cr": 2.77}, {"Mn": 4.1, "Cr": 2.8}], "their_moment_within_spheres_in_the_crystal_μB": [{"Mn": 4.1, "Cr": 2.85}, {"Mn": 4.08, "Cr": 2.82}]}, "ground_state": {"method": "r²SCAN", "program": "dft", "energy_above_hull_meV_per_atom": 0, "magnetic_order": "ferromagnetic"}, "notes_on_the_results": {"notes": ["Another cut of this face gives 0.84 J/m², as the mean of its two sides.", "Another cut of this face gives 0.85 J/m², as the mean of its two sides.", "The remaining notes are on the crystal's structure and ground state.", "The Mn ions lie on a symmetry axis and, by a rough count from the net moment, may have their d level partly filled, and no run started from a Jahn–Teller distortion that alternates from ion to ion. So r²SCAN could have missed a gap that needs such a distortion, or an order of the orbitals or charges.", "The ground state's Fermi level lies about 0.2 eV below a gap of about 1.1 eV, with 1 hole between them for every 28 atoms."]}, "run_times": {"this_property": ["The learned potential PET-OMat, first guess at the structure, which DFT may not use (28 atoms): 8 s on 4 vCPUs (Intel Xeon).", "The learned potential PET-OMat, screening and relaxations of candidate slabs, 4 runs: from 75 s (at most 96 atoms, 1 face) to 5.5 min (at most 96 atoms, 9 faces) on 16 vCPUs (AMD EPYC), summing to 14 min.", "r²SCAN relaxation in a fixed cell, 7 runs (spin-polarised, cell with vacuum): from 78 s (28 atoms, 36 k-points, 5 steps) to 10 min (84 atoms, 18 k-points, 10 steps) on 16 vCPUs, summing to 34 min.", "r²SCAN single point, 11 runs (spin-polarised): from 24 s (28 atoms, 64 k-points, cell with vacuum) to 13 min (56 atoms, 40 k-points, cell with vacuum) on 16 vCPUs, summing to 56 min.", "r²SCAN single point (56 atoms, 240 k-points, spin-polarised): 3.9 min on 32 vCPUs (AMD EPYC).", "r²SCAN single point with band energies (56 atoms, 40 k-points, bands at 17 k-points, spin-polarised, cell with vacuum): 8.6 min on 16 vCPUs (Intel Xeon).", "Together these used 32 vCPU-hours.", "These runs were for 7 cuts of its faces together."]}}